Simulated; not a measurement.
{"formula": "CrWN2", "space_group": "Amm2", "property": "relaxed structure and formation energy", "method": {"name": "r²SCAN", "program": "our DFT code", "known_error": "On magnetic metals in our tests, it missed measured formation enthalpies by 0.08 eV per atom and volumes by 2% on average. Its competing phases and elements may have used any of our builds. Put on one zero, their energies agreed within 0.13 meV per atom in nine of ten, but about one magnetic run in fifty ended in another state."}, "notes": ["A learned potential took the relaxation's first steps, and DFT finished it. No distortion of lower symmetry was looked for, except any that an order of spins or orbitals brings, so the crystal may be unstable against one.", "The values with spin–orbit coupling rest on a further run, with no atom moved and the spins started along c. All the others leave it out. In our tests on six compounds, our DFT code and VASP differed by 0.01 eV per atom on average in the coupling's effect on the formation energy.", "The hull is built from a list of measured and predicted phases of these elements, in the same method. Most of those were relaxed by a learned potential and then loosely by DFT, which in a few left the potential's cell as it was.", "In our tests the cohesive energies of 22 transition metals missed by 0.4 eV per atom on average, and a compound carries its elements' errors in proportion.", "r²SCAN can give a metal moments that are too large, or that the real one lacks, and can choose the wrong order."], "caution": "Some of these results are doubtful; see the notes after them.", "values": {"formation_energy_eV_per_atom": -0.626, "energy_above_hull_meV_per_atom": 46, "cohesive_energy_eV_per_atom": 5.88, "band_gap_eV": 0.0, "states_at_fermi_level_per_eV_per_atom": 0.02, "unenhanced_sommerfeld_coefficient_mJ_per_K2_per_mol_of_atoms": 0.05, "density_g_per_cm3": 10.77, "volume_Å3_per_atom": 10.17, "magnetic_order": "antiferromagnetic", "kind_of_order_is_decided_in_this_method": true, "net_moment_μB_per_formula_unit": 0.0, "formation_energy_with_spin_orbit_eV_per_atom": -0.608, "band_gap_with_spin_orbit_eV": 0.0, "states_at_fermi_level_with_spin_orbit_per_eV_per_atom": 0.018, "dimensions_of_bonding": 3, "is_polar": true, "nearest_neighbours_Å": {"Cr–N": 2.09, "W–N": 2.11}, "neighbours": {"Cr": "4 N at 2.09 Å, 6 Cr (2 at 2.86 and 4 at 2.92 Å) and 2 W at 2.89 Å", "W": "6 N at 2.11 Å, 6 W (2 at 2.86 and 4 at 2.92 Å) and 2 Cr at 2.89 Å [WN₆ trigonal prism]", "N": "2 Cr at 2.09 Å and 3 W at 2.11 Å"}, "lowest_mixture_of_other_formulas": [{"formula": "CrN", "space_group": "Fm-3m", "share_of_atoms": 0.5, "formation_energy_eV_per_atom": -0.862, "structure_is_from": "the Materials Project"}, {"formula": "WN", "space_group": "Pm-3m", "share_of_atoms": 0.5, "formation_energy_eV_per_atom": -0.481, "structure_is_from": "OQMD"}], "energy_above_that_mixture_meV_per_atom": 46}, "structure": {"cell": {"a": 5.594, "b": 2.855, "c": 5.096}, "sites": [["Cr", "2a", 0, 0, 0], ["W", "2b", 0.5, 0, 0.1444], ["N", "4c", 0.2707, 0, 0.4738]], "relaxed_in": "r²SCAN", "before_relaxation": {"source": "a calculated one from the Materials Project", "space_group": "R3m", "cell": {"a": 2.857, "c": 15.989}, "sites": [["Cr", "3a", 0, 0, 0], ["W", "3a", 0, 0, 0.1663], ["N", "3a", 0, 0, 0.4153], ["N", "3a", 0, 0, 0.5849]]}}, "notes_on_the_results": {"notes": ["The states at the Fermi level are averaged over about 0.1 eV. The mesh of k-points doesn't resolve so few, so they and the Sommerfeld coefficient are only rough.", "The crystal's relaxation began in space group R3m with 4 atoms in the primitive cell, and didn't keep that symmetry.", "Through its 4 N, Cr shares edges with 2 Cr and 2 W, and corners with 8 W. Through its 6 N, W shares edges with 2 Cr and 6 W, and corners with 8 Cr.", "The formation energy is relative to antiferromagnetic bcc Cr, bcc W and N₂ molecules.", "No other structure of this formula was found to lie lower.", "It has no gap, as the valence and conduction bands overlap, by at least 0.24 eV.", "With spin–orbit coupling it has no gap, as the valence and conduction bands overlap by at least 0.16 eV. Without it there is none, as they overlap by at least 0.24 eV. The two overlaps come from different k-points, so a change in them needn't all be the coupling's.", "Its bands, in r²SCAN, touch or overlap only slightly, and that functional can close a real gap."]}, "run_times": {"relaxation_and_ground_state": ["Our DFT code, r²SCAN single point, 18 runs: from 5 s (4 atoms, 256 k-points, spin-polarised) to 26 s (8 atoms, 686 k-points, spin-polarised, light settings) on 4 vCPUs (AMD EPYC), summing to 3.5 min.", "Our DFT code, r²SCAN single point, 15 runs (spin-polarised): from 6 s (8 atoms, 1,092 k-points) to 27 s (16 atoms, 400 k-points, light settings) on 16 vCPUs (AMD EPYC), summing to 3.6 min.", "Our DFT code, r²SCAN relaxation (4 atoms, 1,323 k-points, spin-polarised, 6 steps): 19 s on 4 vCPUs (AMD EPYC).", "Our DFT code, r²SCAN relaxation, 13 runs (spin-polarised): from 7 s (4 atoms, 1,323 k-points, 2 steps) to 49 s (16 atoms, 270 k-points, 9 steps) on 16 vCPUs (AMD EPYC), summing to 4.3 min.", "Our DFT code, r²SCAN single point with band energies, 4 runs (8 atoms, 1,092 k-points, spin-polarised): from 8 s (bands at 17 k-points) to 40 s (bands at 1,398 k-points) on 16 vCPUs (AMD EPYC), summing to 79 s.", "Our DFT code, r²SCAN single point with density of states (8 atoms, 250 k-points, 2,000-point k-mesh for the density of states, spin-polarised): 12 s on 16 vCPUs (AMD EPYC).", "Our DFT code, r²SCAN+SOC single point with density of states (8 atoms, 250 k-points, 2,000-point k-mesh for the density of states): 54 s on 16 vCPUs (AMD EPYC).", "Our DFT code, r²SCAN+SOC single point with band energies (8 atoms, 250 k-points, bands at 15 k-points): 23 s on 16 vCPUs (AMD EPYC).", "Together these used 3.1 vCPU-hours."]}}